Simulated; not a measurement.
{"formula": "Ti3Fe2Sn3", "space_group": "P-62m", "property": "orbital make-up of the electronic states", "method": {"name": "r²SCAN, with Löwdin's projections of the states", "program": "our DFT code", "known_error": "In our tests on 61 crystals, our DFT code and VASP agreed within 0.05 eV on a centre and 1 point on a share nine times in ten, but another choice of orbitals often changes a share by 10 to 60% of itself, and typically moves a centre by 0.1 eV, or by 0.3 for an early metal's d and 0.7 for a metal's p."}, "notes": ["Our DFT code projects the states on free atoms' orbitals, made orthogonal by Löwdin's method, and our own script averages over energy, so counts and shares are approximate.", "A shell's centre is the mean energy of the middle 80% of its filled states, over all its element's atoms, and its marks are the means around their 10% and 90% points. Its count includes its share of the bonds, so a formally empty shell has one too.", "Energies are from the Fermi level, and states are counted down to −12 eV, or −17 for Ti 3d, Sn 5s and Sn 5p. A shell may have gaps between its marks, so its centre is a mean and needn't be a level. Weight in a distant band can pull a mark far out, and the centre too.", "Densities of states are of both spins, and are converged to about 5%, except beside narrow peaks and in dips. Those at the Fermi level are averaged over about 0.1 eV, so beside a steep edge they take in its tail.", "The rest of the states lies in shells that aren't named, such as most elements' outer s, or in no orbital, as between the atoms. Most metals' empty p shells aren't projected on, so their neighbours' counts and shares take in part of that weight.", "These states are calculated without spin–orbit coupling, which would split Sn 5p.", "The remaining notes are on the crystal's structure and ground state.", "r²SCAN puts the magnetic metals Cr, Fe and Co too low in energy beside many of their compounds, so one that has been made can seem unstable, most of all where that element is among its competing phases.", "r²SCAN can give a metal moments that are too large, or that the real one lacks, and can choose the wrong order."], "values": {"filled_shells": {"Ti 3d": {"electrons_per_atom": 3.0, "centre_eV": -1.73, "lower_mark_eV": -4.5, "upper_mark_eV": -0.4}, "Fe 3d": {"electrons_per_atom": 6.9, "centre_eV": -1.96, "lower_mark_eV": -3.5, "upper_mark_eV": -0.5}, "Sn 5s": {"electrons_per_atom": 1.4, "centre_eV": -8.13, "lower_mark_eV": -10.4, "upper_mark_eV": -3.5}, "Sn 5p": {"electrons_per_atom": 2.9, "centre_eV": -3.54, "lower_mark_eV": -7.1, "upper_mark_eV": -1.1}}, "states_at_the_fermi_level_per_eV_per_atom": 0.35, "mean_states_per_eV_per_atom_in_ranges_from_the_fermi_level": {"−1.5 to 0 eV": 1.01, "−0.3 to 0 eV": 0.53, "0 to 0.3 eV": 0.32, "0 to 1.5 eV": 0.89}, "shares_at_the_fermi_level_percent": {"Ti 3d": 48, "Fe 3d": 28, "Sn 5p": 13, "Sn 5s": 2, "the rest": 9}, "states_at_the_fermi_level_per_eV_per_atom_of_its_element": {"Ti 3d": 0.44, "Fe 3d": 0.39, "Sn 5s": 0.023, "Sn 5p": 0.12}}, "structure": {"cell": {"a": 7.111, "c": 3.138}, "sites": [["Ti", "3f", 0.4027, 0, 0], ["Fe", "2d", "1/3", "2/3", 0.5], ["Sn", "3g", 0.7432, 0, 0.5]], "relaxed_in": "r²SCAN", "starting_structure": "a calculated one from the Alexandria database"}, "ground_state": {"method": "r²SCAN", "program": "our DFT code", "energy_above_hull_meV_per_atom": 95, "magnetic_order": "antiferromagnetic"}, "notes_on_the_results": {"notes": ["Within 1.5 eV of the Fermi level the density of states, per eV and atom and averaged over about 0.1 eV, is highest (1.58) at +1.05 eV. Within 1.5 eV of the Fermi level it is lowest (0.31) at +0.10 eV."]}, "run_times": {"this_property": ["Our DFT code, r²SCAN single point with density of states (8 atoms, 396 k-points, 2,541-point k-mesh for the density of states, spin-polarised): 55 s on 16 vCPUs (AMD EPYC)."]}}